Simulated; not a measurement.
{"formula": "ScHf3", "space_group": "P6_3/mmc", "property": "relaxed structure and formation energy", "method": {"name": "r²SCAN", "program": "dft", "known_error": "On alloys and other crystals with few anions or none in our tests, it missed measured formation enthalpies by 0.05 eV per atom and volumes by 1.5% on average. Its competing phases and elements may have used any of our builds. Put on one zero, their energies agreed within 0.13 meV per atom in nine of ten, but about one magnetic run in fifty ended in another state."}, "notes": ["A learned potential took the relaxation's first steps, and DFT finished it. No distortion of lower symmetry was looked for, except any that an order of spins or orbitals brings, so the crystal may be unstable against one.", "The values with spin–orbit coupling rest on a further run, with no atom moved. All the others leave it out.", "The hull is built from a list of measured and predicted phases of these elements, in the same method. Most of those were relaxed by a learned potential and then loosely by DFT, which in a few left the potential's cell as it was.", "In our tests the cohesive energies of 22 transition metals missed by 0.4 eV per atom on average, and a compound carries its elements' errors in proportion.", "The states at the Fermi level are averaged over about 0.1 eV.", "The formation energy is relative to hcp Sc (ferromagnetic in r²SCAN, unlike the real metal; the moments lower that metal by about 40 meV per Sc atom) and hcp Hf.", "Our list of phases has no other structure of this formula, so none was compared.", "The relaxed crystal is itself among the listed phases, one from the Materials Project."], "values": {"formation_energy_eV_per_atom": 0.006, "energy_above_hull_meV_per_atom": 11, "cohesive_energy_eV_per_atom": 5.77, "band_gap_eV": 0.0, "states_at_fermi_level_per_eV_per_atom": 0.62, "unenhanced_sommerfeld_coefficient_mJ_per_K2_per_mol_of_atoms": 1.47, "density_g_per_cm3": 10.65, "volume_Å3_per_atom": 22.63, "magnetic_order": "none", "formation_energy_with_spin_orbit_eV_per_atom": 0.004, "band_gap_with_spin_orbit_eV": 0.0, "states_at_fermi_level_with_spin_orbit_per_eV_per_atom": 0.61, "dimensions_of_bonding": 3, "is_polar": false, "nearest_neighbours_Å": {"Hf–Hf": 3.13, "Sc–Hf": 3.13}, "neighbours": {"Sc": "12 Hf (6 at 3.13 and 6 at 3.22 Å) [anticuboctahedron]", "Hf": "8 Hf (4 at 3.13 and 4 at 3.22 Å) and 4 Sc (2 at 3.13 and 2 at 3.22 Å) [anticuboctahedron]"}, "lowest_mixture_of_other_formulas": [{"formula": "ScHf5", "space_group": "P-62m", "share_of_atoms": 0.9, "formation_energy_eV_per_atom": -0.006, "structure_is_from": "the Materials Project"}, {"formula": "Sc", "share_of_atoms": 0.1}], "energy_above_that_mixture_meV_per_atom": 11}, "structure": {"cell": {"a": 6.435, "c": 5.048}, "sites": [["Sc", "2c", "1/3", "2/3", 0.25], ["Hf", "6h", 0.8334, 0.6668, 0.25]], "relaxed_in": "r²SCAN", "before_relaxation": {"source": "a calculated one from the Materials Project", "space_group": "P6_3/mmc", "cell": {"a": 6.433, "c": 5.034}, "sites": [["Sc", "2c", "1/3", "2/3", 0.25], ["Hf", "6h", 0.8336, 0.6672, 0.25]]}}, "notes_on_the_results": {"notes": ["No lower state came from starting with parallel or opposed spins."]}, "run_times": {"relaxation_and_ground_state": ["r²SCAN single point, 11 runs: from 5 s (8 atoms, 288 k-points, light settings) to 2.0 min (16 atoms, 144 k-points, spin-polarised, light settings) on 4 vCPUs, summing to 6.2 min.", "r²SCAN relaxation (8 atoms, 288 k-points, 5 steps): 20 s on 4 vCPUs (Intel Xeon 6975P-C).", "r²SCAN single point with band energies (8 atoms, 288 k-points, bands at 116 k-points): 20 s on 4 vCPUs (AMD EPYC).", "r²SCAN single point with density of states (8 atoms, 150 k-points, 1,200-point k-mesh for the density of states): 14 s on 4 vCPUs (Intel Xeon 6975P-C).", "r²SCAN+SOC single point with density of states (8 atoms, 150 k-points, 1,200-point k-mesh for the density of states): 28 s on 16 vCPUs (AMD EPYC).", "Together these used 36 vCPU-minutes."]}}